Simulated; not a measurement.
{"material": "amorphous Ca₀.₆Hf₀.₄O₁.₄ on monolayer MoTe₂", "family": "amorphous insulators on monolayer channels", "design": {"channel": "MoTe2", "host": "Ca", "guest": "Hf", "share": 0.4, "nitrogen": 0}, "what": "one periodic stack of amorphous Ca₀.₆Hf₀.₄O₁.₄ and monolayer MoTe₂, with two interfaces", "formula": "Ca36Hf24Mo12H8O88Te24", "method": "A stack is periodic, with one perfect trigonal prismatic sheet of 12 formula units between the two faces of a film of the insulator. The film was melted and quenched alone by the learned potential PET-MAD, with every mass set to 25 u, and four hydrogens on each face, which extra anions balance (two H₂O in an oxide). Restraints kept it within 21 Å, the anions apart, and each hydrogen on an anion near its face. That potential, with D3's dispersion, laid the sheet on the film and set the stack's height. Then r²SCAN+rVV10 relaxed its atoms for up to about eight steps at Γ, and r²SCAN at one other k-point lined up the sheet and the film's middle by the potentials at their atoms. The insulator's edges are medians over 6 cells of the glass alone, which PET-MAD quenched and r²SCAN relaxed. They are from PBE0 with 1/ε∞ of exact exchange, in one snapshot of PET-MAD's zero-point and 300 K vibrations. The sheet is cut from the 2H crystal, as r²SCAN+rVV10 relaxes that. Its edges are the free sheet's in HSE06, each moved as spin–orbit coupling moves r²SCAN's. The code is our DFT code, but for the crystal, the spin–orbit shifts and the glass's ε∞, which are VASP's.", "check_against_measurements": {"summary": "This method failed its check, against 20 barriers for holes by photoemission on MoS₂ and WS₂ of one or more layers. A change of insulator was 1.31 eV off (root mean square), where 0.5 was allowed and predicting no change gives 1.28. The values were 1.0 eV off, and the worst, one each of TiO₂ and ZnO, 2.5 eV. Three changes of channel on silica were 0.95 eV off, against 0.57. Six conduction edges by internal photoemission were from 0.4 eV too low to 1.4 eV too high. These figures are from before hydrogen was tethered to the anions in the melt. The channel's gap, which the barrier for electrons subtracts, is unchecked, as are the density, the permittivity and the bonds.", "properties": {}}, "caveats": ["The barriers rest on the dipoles of the film's faces, which the potential and the assumed amount of hydrogen set, and the standard errors leave that out. The potential feels no long-range field, and nothing keeps a film unpolarised. So a stack's barriers are for the film's middle, between faces whose own can differ by 2 eV. An insulator that is grown on a sheet may meet it quite differently, and its screening of the sheet's gap isn't included.", "A stack has a gap if r²SCAN gives it over 0.3 eV at its one k-point. The others are averaged in, and the mean is unsound if they are the majority.", "By our own rule, a cell is partly crystallised if its cations' strongest Bragg peak is over half a perfect crystal's. Glassy ones have 0.15 to 0.4 of it, and some lie between.", "The hybrid's gaps of these glasses can miss those of real films by about 2 eV either way. Silica's is 9.9 eV against a measured 8.9 (Afanas'ev and Stesmans, 2000).", "The quick quench leaves defects in some films, such as molecules of water, or silicon with under four anions."], "this_stack": {"electron_barrier_ev": 2.991, "hole_barrier_ev": 1.59, "r2scan_gap_at_one_k_point_ev": 1.354}, "mean_of_all_stacks": {"electron_barrier_ev": 2.956, "hole_barrier_ev": 1.628, "percent_with_a_gap": 100.0}, "partly_crystallised": false, "strongest_bragg_peak_of_the_cations": 0.173, "closest_pair_across_without_hydrogen": {"atoms": "Te–O", "angstrom": 2.86}, "hydrogens_on_no_anion": 0, "oxygens_with_two_or_more_hydrogens": 0, "quench_ps": 15.6, "structure_from_learned_potential": {"lattice_angstrom": [[12.271, 0.0, 0.0], [-6.135, 10.627, 0.0], [0.0, 0.0, 25.31]], "sites_fractional": [["Mo", 0.174, 0.7133, 0.0767], ["Te", 0.8385, 0.3806, 0.0027], ["Te", 0.8396, 0.3779, 0.1439], ["Mo", 0.3401, 0.0477, 0.076], ["Te", 0.0079, 0.7154, 0.0068], ["Te", 0.0059, 0.7154, 0.1457], ["Mo", 0.1731, 0.2142, 0.0744], ["Te", 0.8383, 0.8819, 0.005], ["Te", 0.8378, 0.8788, 0.1454], ["Mo", 0.3388, 0.5472, 0.0749], ["Te", 0.0047, 0.2125, 0.0033], ["Te", 0.0085, 0.2187, 0.1441], ["Mo", 0.5063, 0.88, 0.0763], ["Te", 0.1745, 0.5507, 0.0032], ["Te", 0.1716, 0.5451, 0.146], ["Mo", 0.5053, 0.3799, 0.0759], ["Te", 0.1742, 0.0471, 0.0041], ["Te", 0.1729, 0.0489, 0.1464], ["Mo", 0.6713, 0.7127, 0.0752], ["Te", 0.34, 0.3807, 0.0041], ["Te", 0.3388, 0.3802, 0.146], ["Mo", 0.8395, 0.0483, 0.0756], ["Te", 0.5061, 0.7145, 0.0038], ["Te", 0.5055, 0.7122, 0.1464], ["Mo", 0.6712, 0.2131, 0.0745], ["Te", 0.3384, 0.8793, 0.006], ["Te", 0.3406, 0.8811, 0.1472], ["Mo", 0.8387, 0.5465, 0.0753], ["Te", 0.5044, 0.2139, 0.0044], ["Te", 0.5073, 0.2145, 0.1468], ["Mo", 0.0067, 0.8831, 0.0754], ["Te", 0.6711, 0.5452, 0.0049], ["Te", 0.6727, 0.5466, 0.1464], ["Mo", 0.0077, 0.3827, 0.0728], ["Te", 0.6723, 0.0466, 0.0052], ["Te", 0.6734, 0.0486, 0.1465], ["O", 0.9379, 0.5438, 0.4773], ["Ca", 0.9336, 0.4405, 0.8411], ["O", 0.155, 0.7954, 0.5156], ["O", 0.0556, 0.2945, 0.4538], ["O", 0.8654, 0.5399, 0.25], ["Hf", 0.7543, 0.3921, 0.2962], ["O", 0.4898, 0.9801, 0.6938], ["Ca", 0.3797, 0.4064, 0.7539], ["Ca", 0.2853, 0.0498, 0.5757], ["O", 0.1583, 0.3773, 0.8954], ["O", 0.128, 0.5495, 0.546], ["O", 0.7069, 0.374, 0.705], ["O", 0.8871, 0.3472, 0.3241], ["O", 0.2374, 0.2924, 0.6729], ["O", 0.4919, 0.0339, 0.9151], ["O", 0.9791, 0.7048, 0.6054], ["O", 0.0924, 0.2988, 0.5691], ["O", 0.9625, 0.9307, 0.4161], ["Ca", 0.2887, 0.611, 0.3563], ["Ca", 0.8555, 0.3365, 0.6641], ["Hf", 0.3817, 0.8242, 0.6446], ["O", 0.8297, 0.4056, 0.5832], ["Ca", 0.6293, 0.5794, 0.3433], ["Ca", 0.7073, 0.5309, 0.6602], ["O", 0.3395, 0.7581, 0.8813], ["O", 0.2933, 0.2259, 0.3294], ["O", 0.1248, 0.5678, 0.805], ["Ca", 0.1926, 0.4668, 0.6225], ["Ca", 0.3013, 0.3681, 0.3904], ["O", 0.5806, 0.3831, 0.2943], ["Ca", 0.5499, 0.6803, 0.6293], ["O", 0.5514, 0.985, 0.4499], ["Ca", 0.6642, 0.9474, 0.5257], ["O", 0.7907, 0.524, 0.3522], ["Ca", 0.7562, 0.425, 0.4275], ["O", 0.7083, 0.017, 0.8781], ["Ca", 0.0903, 0.9255, 0.4804], ["O", 0.709, 0.2634, 0.8333], ["Ca", 0.0086, 0.2219, 0.7321], ["O", 0.0827, 0.0022, 0.6157], ["Ca", 0.5506, 0.8059, 0.398], ["O", 0.4516, 0.5825, 0.3817], ["Ca", 0.1847, 0.7667, 0.8373], ["O", 0.3523, 0.1744, 0.645], ["O", 0.7163, 0.7766, 0.3818], ["O", 0.8841, 0.1411, 0.6555], ["O", 0.7889, 0.9921, 0.4508], ["O", 0.8148, 0.9331, 0.5884], ["Hf", 0.8886, 0.8183, 0.5991], ["O", 0.0292, 0.0424, 0.7274], ["Hf", 0.2097, 0.5913, 0.7344], ["Hf", 0.9735, 0.0996, 0.4373], ["Ca", 0.5088, 0.0042, 0.2918], ["O", 0.302, 0.9904, 0.8289], ["O", 0.682, 0.8748, 0.7045], ["O", 0.0808, 0.4225, 0.7034], ["Ca", 0.4781, 0.1611, 0.8625], ["Hf", 0.3809, 0.9837, 0.76], ["O", 0.303, 0.7293, 0.4487], ["Hf", 0.7782, 0.7957, 0.4563], ["O", 0.6671, 0.2139, 0.2646], ["O", 0.3411, 0.566, 0.7744], ["Hf", 0.879, 0.6867, 0.8221], ["O", 0.1076, 0.789, 0.4022], ["O", 0.5013, 0.1721, 0.7652], ["O", 0.1821, 0.1734, 0.4389], ["Ca", 0.9495, 0.3696, 0.515], ["O", 0.7868, 0.7342, 0.2891], ["Ca", 0.8149, 0.1683, 0.2808], ["O", 0.8167, 0.7283, 0.8908], ["O", 0.5295, 0.9667, 0.8051], ["O", 0.7336, 0.6154, 0.4524], ["Hf", 0.4023, 0.3613, 0.6205], ["O", 0.8386, 0.278, 0.4315], ["Hf", 0.9354, 0.1204, 0.5794], ["O", 0.3397, 0.7597, 0.5702], ["O", 0.823, 0.5181, 0.7953], ["O", 0.5642, 0.8933, 0.6137], ["Hf", 0.512, 0.9071, 0.8805], ["O", 0.8427, 0.0226, 0.7903], ["O", 0.3211, 0.2504, 0.5467], ["Ca", 0.53, 0.1913, 0.6761], ["Hf", 0.4679, 0.2489, 0.3424], ["Ca", 0.1403, 0.0207, 0.8008], ["O", 0.7903, 0.7718, 0.7903], ["O", 0.9004, 0.804, 0.5186], ["O", 0.886, 0.7971, 0.6821], ["Ca", 0.3312, 0.6132, 0.5131], ["Ca", 0.9386, 0.7272, 0.3461], ["O", 0.5678, 0.7645, 0.8491], ["Ca", 0.8449, 0.931, 0.3289], ["Ca", 0.1163, 0.2065, 0.2959], ["Hf", 0.1781, 0.104, 0.6763], ["O", 0.167, 0.6518, 0.6595], ["O", 0.9225, 0.071, 0.2563], ["Hf", 0.647, 0.2748, 0.5666], ["O", 0.3001, 0.0181, 0.4566], ["Ca", 0.3808, 0.9145, 0.5067], ["O", 0.0249, 0.046, 0.878], ["Ca", 0.5058, 0.7758, 0.7599], ["O", 0.82, 0.1551, 0.5431], ["O", 0.6842, 0.029, 0.3423], ["Hf", 0.6868, 0.1213, 0.407], ["Ca", 0.7896, 0.8943, 0.8633], ["Hf", 0.007, 0.3514, 0.3811], ["O", 0.6044, 0.7498, 0.4864], ["O", 0.2794, 0.7909, 0.7497], ["Hf", 0.6851, 0.0332, 0.6655], ["O", 0.4134, 0.8166, 0.3361], ["Ca", 0.5256, 0.5335, 0.4621], ["O", 0.0386, 0.8043, 0.7901], ["O", 0.2512, 0.8791, 0.625], ["O", 0.3809, 0.0573, 0.3351], ["O", 0.3893, 0.6837, 0.6827], ["O", 0.7408, 0.1473, 0.7325], ["O", 0.1607, 0.3896, 0.3368], ["Ca", 0.4369, 0.2166, 0.4769], ["Ca", 0.8146, 0.5777, 0.5317], ["O", 0.0956, 0.5336, 0.3986], ["O", 0.7207, 0.6619, 0.5971], ["O", 0.6437, 0.3605, 0.5013], ["O", 0.5702, 0.3561, 0.6086], ["O", 0.6731, 0.1727, 0.6291], ["O", 0.3157, 0.4387, 0.4764], ["Hf", 0.0653, 0.2293, 0.8556], ["O", 0.1734, 0.244, 0.7978], ["Hf", 0.7462, 0.1194, 0.8098], ["O", 0.4828, 0.3538, 0.406], ["Hf", 0.8439, 0.8977, 0.7328], ["O", 0.0449, 0.9475, 0.3119], ["Ca", 0.092, 0.7986, 0.6927], ["Ca", 0.1939, 0.0382, 0.3759], ["O", 0.9845, 0.6374, 0.8776], ["O", 0.531, 0.3952, 0.8043], ["Ca", 0.2808, 0.5631, 0.8585], ["O", 0.9611, 0.1542, 0.3615], ["O", 0.6158, 0.2264, 0.3797], ["O", 0.9364, 0.2597, 0.8215], ["O", 0.5067, 0.4853, 0.6784], ["O", 0.2383, 0.0076, 0.7245], ["O", 0.0248, 0.0878, 0.5158], ["Hf", 0.1918, 0.2764, 0.5077], ["O", 0.4832, 0.1117, 0.5471], ["Hf", 0.6551, 0.3538, 0.7798], ["Hf", 0.1354, 0.6991, 0.583], ["O", 0.382, 0.5026, 0.5884], ["Hf", 0.1095, 0.6648, 0.4514], ["Ca", 0.3392, 0.9012, 0.3931], ["H", 0.9161, 0.5368, 0.2219], ["H", 0.8009, 0.7055, 0.2558], ["H", 0.0599, 0.943, 0.2749], ["H", 0.913, 0.0259, 0.224], ["H", 0.563, 0.6861, 0.8588], ["H", 0.9821, 0.6564, 0.9146], ["H", 0.8042, 0.6839, 0.9235], ["H", 0.0506, 0.0292, 0.9117]]}, "structure_after_r2scan": {"lattice_angstrom": [[12.271, 0.0, 0.0], [-6.135, 10.627, 0.0], [0.0, 0.0, 25.31]], "sites_fractional": [["Mo", 0.1444, 0.7178, 0.0788], ["Te", 0.8069, 0.384, 0.0055], ["Te", 0.8064, 0.3809, 0.1474], ["Mo", 0.31, 0.0498, 0.0776], ["Te", 0.9764, 0.7183, 0.0101], ["Te", 0.9747, 0.7174, 0.1491], ["Mo", 0.1428, 0.2189, 0.0775], ["Te", 0.8077, 0.8855, 0.0078], ["Te", 0.8054, 0.881, 0.1489], ["Mo", 0.3077, 0.5496, 0.0767], ["Te", 0.9738, 0.216, 0.0063], ["Te", 0.9763, 0.2232, 0.1475], ["Mo", 0.4754, 0.8842, 0.0766], ["Te", 0.1433, 0.5537, 0.0053], ["Te", 0.1419, 0.5494, 0.1485], ["Mo", 0.4756, 0.3833, 0.0787], ["Te", 0.1426, 0.0508, 0.0076], ["Te", 0.1443, 0.0523, 0.1486], ["Mo", 0.641, 0.7144, 0.0776], ["Te", 0.3101, 0.3832, 0.0063], ["Te", 0.3085, 0.3845, 0.149], ["Mo", 0.8081, 0.0508, 0.0791], ["Te", 0.4765, 0.7172, 0.0057], ["Te", 0.4743, 0.7163, 0.1478], ["Mo", 0.641, 0.2148, 0.0771], ["Te", 0.308, 0.8832, 0.0056], ["Te", 0.3112, 0.8847, 0.1492], ["Mo", 0.806, 0.5488, 0.0781], ["Te", 0.4751, 0.2172, 0.0065], ["Te", 0.4767, 0.216, 0.1496], ["Mo", 0.975, 0.8859, 0.0785], ["Te", 0.6401, 0.548, 0.0066], ["Te", 0.6416, 0.5495, 0.1502], ["Mo", 0.9759, 0.3869, 0.0757], ["Te", 0.6446, 0.0509, 0.0064], ["Te", 0.6397, 0.0489, 0.1492], ["O", 0.9457, 0.5419, 0.4778], ["Ca", 0.9345, 0.4413, 0.84], ["O", 0.1582, 0.792, 0.5151], ["O", 0.0656, 0.2992, 0.4527], ["O", 0.8992, 0.5307, 0.2569], ["Hf", 0.7586, 0.3682, 0.2987], ["O", 0.493, 0.9787, 0.6947], ["Ca", 0.3814, 0.4086, 0.7535], ["Ca", 0.2884, 0.0495, 0.5769], ["O", 0.1553, 0.376, 0.8975], ["O", 0.1286, 0.5411, 0.5529], ["O", 0.7097, 0.3752, 0.7057], ["O", 0.903, 0.3352, 0.32], ["O", 0.2402, 0.2954, 0.6721], ["O", 0.4876, 0.0283, 0.9184], ["O", 0.9815, 0.705, 0.6051], ["O", 0.0991, 0.2945, 0.5694], ["O", 0.9703, 0.9373, 0.4151], ["Ca", 0.303, 0.6159, 0.3612], ["Ca", 0.8582, 0.338, 0.6644], ["Hf", 0.3854, 0.8255, 0.6435], ["O", 0.831, 0.4065, 0.5841], ["Ca", 0.65, 0.5785, 0.3443], ["Ca", 0.7114, 0.5309, 0.6592], ["O", 0.343, 0.7565, 0.8824], ["O", 0.3024, 0.2252, 0.3276], ["O", 0.1259, 0.5683, 0.8053], ["Ca", 0.1943, 0.4583, 0.6249], ["Ca", 0.316, 0.3693, 0.3906], ["O", 0.5902, 0.371, 0.2888], ["Ca", 0.552, 0.6794, 0.6305], ["O", 0.5544, 0.9906, 0.4461], ["Ca", 0.676, 0.9488, 0.5237], ["O", 0.7987, 0.5137, 0.3501], ["Ca", 0.7638, 0.4229, 0.4265], ["O", 0.7096, 0.0183, 0.8798], ["Ca", 0.0978, 0.9273, 0.4788], ["O", 0.7088, 0.2637, 0.8337], ["Ca", 0.0032, 0.2183, 0.7331], ["O", 0.0834, 0.0053, 0.616], ["Ca", 0.5746, 0.8144, 0.3918], ["O", 0.4682, 0.5849, 0.3829], ["Ca", 0.1893, 0.7682, 0.8379], ["O", 0.3541, 0.175, 0.6464], ["O", 0.7345, 0.7794, 0.3775], ["O", 0.8863, 0.1326, 0.6558], ["O", 0.7947, 0.0222, 0.443], ["O", 0.817, 0.9305, 0.5848], ["Hf", 0.8884, 0.815, 0.5971], ["O", 0.0301, 0.0396, 0.7279], ["Hf", 0.2103, 0.5921, 0.7343], ["Hf", 0.9818, 0.1055, 0.4342], ["Ca", 0.5248, 0.0075, 0.2931], ["O", 0.3035, 0.9918, 0.8291], ["O", 0.6804, 0.871, 0.7044], ["O", 0.0806, 0.421, 0.7044], ["Ca", 0.4816, 0.1585, 0.8625], ["Hf", 0.3802, 0.9852, 0.7596], ["O", 0.3017, 0.7227, 0.4483], ["Hf", 0.7923, 0.7865, 0.452], ["O", 0.6908, 0.2031, 0.2566], ["O", 0.3429, 0.5675, 0.7745], ["Hf", 0.8844, 0.6895, 0.8233], ["O", 0.1101, 0.7916, 0.4003], ["O", 0.5037, 0.1729, 0.7648], ["O", 0.1934, 0.1755, 0.4386], ["Ca", 0.9532, 0.3678, 0.5154], ["O", 0.8045, 0.7205, 0.2852], ["Ca", 0.8339, 0.1519, 0.2822], ["O", 0.8317, 0.7418, 0.8924], ["O", 0.5326, 0.9746, 0.8069], ["O", 0.7372, 0.6072, 0.4502], ["Hf", 0.406, 0.3611, 0.6202], ["O", 0.851, 0.2857, 0.4288], ["Hf", 0.9424, 0.1184, 0.5793], ["O", 0.3405, 0.7572, 0.57], ["O", 0.8224, 0.5194, 0.7972], ["O", 0.5671, 0.8948, 0.6125], ["Hf", 0.5138, 0.9072, 0.8804], ["O", 0.841, 0.0217, 0.7898], ["O", 0.3271, 0.2503, 0.5467], ["Ca", 0.5334, 0.1918, 0.676], ["Hf", 0.4781, 0.2484, 0.3407], ["Ca", 0.1408, 0.0205, 0.801], ["O", 0.7955, 0.7734, 0.791], ["O", 0.9082, 0.8007, 0.5169], ["O", 0.8828, 0.7943, 0.6809], ["Ca", 0.3224, 0.6038, 0.5156], ["Ca", 0.9664, 0.691, 0.3263], ["O", 0.5723, 0.7697, 0.8481], ["Ca", 0.8842, 0.917, 0.3261], ["Ca", 0.1415, 0.2325, 0.2932], ["Hf", 0.1793, 0.107, 0.6767], ["O", 0.1663, 0.6563, 0.6625], ["O", 0.9571, 0.0686, 0.2565], ["Hf", 0.6499, 0.2714, 0.5666], ["O", 0.3068, 0.0161, 0.4562], ["Ca", 0.3865, 0.9139, 0.5066], ["O", 0.0238, 0.048, 0.878], ["Ca", 0.5012, 0.7809, 0.7591], ["O", 0.8263, 0.1553, 0.5446], ["O", 0.6918, 0.0242, 0.3411], ["Hf", 0.7051, 0.1179, 0.4066], ["Ca", 0.7916, 0.8963, 0.8629], ["Hf", 0.0197, 0.3582, 0.3801], ["O", 0.629, 0.7614, 0.4809], ["O", 0.2908, 0.7923, 0.7537], ["Hf", 0.6882, 0.0323, 0.6652], ["O", 0.4246, 0.8177, 0.3359], ["Ca", 0.5315, 0.5402, 0.4622], ["O", 0.0427, 0.8031, 0.79], ["O", 0.2543, 0.8792, 0.6247], ["O", 0.3943, 0.0585, 0.336], ["O", 0.3885, 0.6826, 0.6818], ["O", 0.746, 0.1485, 0.7325], ["O", 0.1812, 0.4019, 0.3394], ["Ca", 0.4406, 0.2151, 0.4772], ["Ca", 0.8202, 0.5721, 0.5321], ["O", 0.0948, 0.5421, 0.3913], ["O", 0.7221, 0.6592, 0.5947], ["O", 0.6502, 0.3514, 0.4996], ["O", 0.5732, 0.3551, 0.6077], ["O", 0.6777, 0.1729, 0.6297], ["O", 0.3224, 0.4386, 0.4764], ["Hf", 0.0653, 0.2306, 0.8559], ["O", 0.1734, 0.2457, 0.7982], ["Hf", 0.745, 0.1191, 0.81], ["O", 0.4967, 0.3522, 0.4047], ["Hf", 0.8434, 0.8958, 0.7326], ["O", 0.0692, 0.9149, 0.307], ["Ca", 0.0885, 0.7992, 0.6907], ["Ca", 0.2009, 0.0336, 0.3735], ["O", 0.9889, 0.6383, 0.879], ["O", 0.5294, 0.3936, 0.805], ["Ca", 0.2788, 0.5604, 0.858], ["O", 0.9817, 0.1608, 0.3575], ["O", 0.6451, 0.2368, 0.366], ["O", 0.9357, 0.2596, 0.8219], ["O", 0.5107, 0.485, 0.6782], ["O", 0.2385, 0.0069, 0.7243], ["O", 0.0261, 0.0868, 0.5129], ["Hf", 0.1975, 0.2742, 0.5065], ["O", 0.4849, 0.1086, 0.5487], ["Hf", 0.655, 0.355, 0.7803], ["Hf", 0.1376, 0.697, 0.5833], ["O", 0.3869, 0.5033, 0.5882], ["Hf", 0.1117, 0.668, 0.4485], ["Ca", 0.3526, 0.9028, 0.3934], ["H", 0.9584, 0.5178, 0.2369], ["H", 0.8096, 0.6874, 0.2513], ["H", 0.0936, 0.9359, 0.2707], ["H", 0.9559, 0.0249, 0.2249], ["H", 0.5599, 0.6865, 0.8535], ["H", 0.9861, 0.6564, 0.9159], ["H", 0.8448, 0.7148, 0.9263], ["H", 0.0482, 0.0296, 0.9117]]}, "definitions": "The barrier for holes is the channel's valence edge less the insulator's, and that for electrons is the insulator's conduction edge less the channel's. By our own rule, the glass's valence edge passes over one filled level for every 20 anions, which in oxides usually puts it 0.2 to 0.7 eV under the highest, and with nitrogen can put it further. Its conduction edge passes over up to as many empty levels that are spread over fewer than ten atoms.", "run_times": ["r²SCAN and HSE06 on the channel in our DFT code, 2 runs (3 to 12 atoms): 17 to 235 s each on 16 vCPUs (AMD EPYC, Intel Xeon).", "melt, quench and vibrations of the glass with PET-MAD, 6 runs (108 atoms): 1,564 to 2,542 s each on 4 vCPUs (AMD EPYC).", "r²SCAN relaxation of the glass in our DFT code, 6 runs (108 atoms): 190 to 633 s each on 16 vCPUs (AMD EPYC, Intel Xeon).", "levels of the glass in our DFT code, once with HSE06 and twice with dielectric-dependent PBE0, 6 runs (108 atoms): 453 to 905 s each on 16 vCPUs (AMD EPYC, Intel Xeon).", "melt and quench of the film with PET-MAD, 16 runs (156 atoms): 2,237 to 2,769 s each on 4 vCPUs (AMD EPYC).", "relaxation of the sheet on the film with PET-MAD and D3, 16 runs (192 atoms): 594 to 1,136 s each on 4 vCPUs (AMD EPYC).", "r²SCAN+rVV10 relaxation of the stack in our DFT code, 16 runs (192 atoms): 153 to 518 s each on 16 vCPUs (AMD EPYC, Intel Xeon)."]}